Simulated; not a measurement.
{"formula": "CaNb2O4", "space_group": "Pbcm", "property": "Seebeck coefficient against doping and temperature", "of": {"carriers": "holes"}, "method": {"name": "Boltzmann equation at a constant relaxation time, on HSE06's bands with spin–orbit coupling, as our own script fitted them to its levels and r²SCAN's", "program": "The DFT code and BoltzTraP2 26.3.1", "known_error": "In our only tests with gaps over 1 eV in r²SCAN, on three oxides and TiCoSb, whose gaps reach 2.2 eV, it fell short of all 14 measured coefficients, typically by a third. Our checks add no k-points between the lines that a note describes, so a value can occasionally be off by several times what they show, above all where many bands cross near an edge, as in a supercell."}, "notes": ["Each mass is that of one parabolic band with as many holes and the same conductivity or Seebeck coefficient.", "The values without an axis are for grains of all orientations side by side.", "While one sign of carrier conducts, the coefficient depends on how the relaxation time changes with energy, and not on its length. The second set of values has scattering in proportion to the density of states, which in doped crystals missed measurements by more, nearly always falling short, and sometimes had the wrong sign.", "The highest power factor is sought among the dopings of 10¹⁷ to 10²¹ per cm³ that give the coefficient the carriers' own sign, and leave the Fermi level within 0.5 eV of the gap.", "Doping only moves the Fermi level in the static crystal's bands, which is crude at 10²¹ per cm³. Phonon drag and polarons are left out, and whether the crystal can be so doped or so heated isn't calculated.", "The remaining notes are on the crystal's structure and ground state.", "The gap in r²SCAN is typically 20 to 30% too narrow, by our tests."], "structure": {"cell": {"a": 5.058, "b": 11.898, "c": 5.844}, "sites": [["Ca", "4d", 0.1915, 0.0037, 0.25], ["Nb", "4c", 0.3439, 0.25, 0], ["Nb", "4d", 0.1597, 0.7464, 0.25], ["O", "4d", 0.4861, 0.8565, 0.25], ["O", "4d", 0.4941, 0.6402, 0.25], ["O", "8e", 0.0074, 0.1379, 0.5043]], "relaxed_in": "r²SCAN", "starting_structure": "a measured one from the Crystallography Open Database"}, "values": {"net_doping_per_cm3": [1e+18, 1e+19, 1e+20, 1e+21], "seebeck_coefficient_microvolt_per_K": {"300 K": [441, 247, 91, 24], "600 K": [535, 338, 158, 49], "900 K": [592, 395, 208, 79]}, "seebeck_coefficient_with_scattering_by_density_of_states_microvolt_per_K": {"300 K": [392, 201, 56, -2], "600 K": [480, 284, 108, -2], "900 K": [531, 334, 148, 8]}, "seebeck_coefficient_by_axis_microvolt_per_K": {"a": {"300 K": [441, 248, 91, 27], "600 K": [536, 339, 160, 59], "900 K": [597, 400, 213, 95]}, "b": {"300 K": [439, 246, 89, null], "600 K": [531, 334, 153, 10], "900 K": [580, 382, 191, 19]}, "c": {"300 K": [441, 248, 91, 28], "600 K": [536, 339, 159, 53], "900 K": [596, 398, 211, 84]}}, "conductivity_over_relaxation_time_1e18_per_ohm_m_s": {"300 K": [0.042, 0.41, 3.8, 27], "600 K": [0.039, 0.38, 3.7, 26], "900 K": [0.036, 0.36, 3.4, 25]}, "conductivity_over_relaxation_time_by_axis_1e18_per_ohm_m_s": {"a": {"300 K": [0.049, 0.48, 4.5, 34], "600 K": [0.046, 0.45, 4.3, 33], "900 K": [0.043, 0.42, 4.1, 33]}, "b": {"300 K": [0.029, 0.29, 2.6, null], "600 K": [0.027, 0.26, 2.5, 13], "900 K": [0.024, 0.24, 2.2, 11]}, "c": {"300 K": [0.047, 0.47, 4.4, 34], "600 K": [0.044, 0.44, 4.2, 32], "900 K": [0.041, 0.41, 3.9, 31]}}, "fermi_level_below_the_valence_band_top_eV": {"300 K": [-0.07, 0.0, 0.11, 0.43], "600 K": [-0.19, -0.07, 0.08, 0.41], "900 K": [-0.34, -0.16, 0.04, 0.39]}, "conductivity_mass_in_electron_masses": {"300 K": [0.68, 0.68, 0.73, 1.0], "600 K": [0.73, 0.73, 0.77, 1.1], "900 K": [0.79, 0.79, 0.82, 1.1]}, "seebeck_mass_in_electron_masses": {"300 K": [0.66, 0.67, 0.69, 0.79], "600 K": [0.69, 0.69, 0.71, 0.82], "900 K": [0.72, 0.72, 0.74, 0.91]}, "highest_power_factor_over_relaxation_time_1e10_W_per_m_K2_s": {"300 K": 3.3, "600 K": 9.3, "900 K": 17}, "doping_at_that_power_factor_per_cm3": {"300 K": 5e+19, "600 K": 1e+20, "900 K": 3e+20}, "seebeck_coefficient_at_that_power_factor_microvolt_per_K": {"300 K": 129, "600 K": 135, "900 K": 134}, "gap_of_these_bands_eV": 2.08}, "ground_state": {"method": "r²SCAN", "program": "dft", "energy_above_hull_meV_per_atom": 0, "magnetic_order": "none"}, "notes_on_the_results": {"notes": ["The bands are r²SCAN's, corrected by a fit to HSE06's own levels at 38 k-points. Near the edges the fit misses a point that is left out of it by about 5 meV, on average.", "The bands have a gap of 2.08 eV, against a gap of 1.52 eV in r²SCAN with spin–orbit coupling.", "Within 0.3 eV of their top, the valence bands have maxima at Γ (one valley).", "The sums count the calculated bands' states within 1.2 eV of the band edges, with BoltzTraP2's limit on the Fermi function's argument (fd._FD_XMAX) set to 60. For the second set, our script finds the mean squared velocity at each energy in bins of 0.005 meV, on up to eight randomly shifted k-meshes.", "BoltzTraP2 interpolated the bands from 756 k-points that symmetry leaves distinct, and misses further points near the edges by about 2 meV. The crystal's lattice planes lie up to 11.9 Å apart, so each k-point near a band edge was put on a line of 16 across the zone, at right angles to those planes. As a check, the sums were repeated with lines of half as many, and with a Fourier series that is smoother from one line to the next, each time with other random shifts. That changes the given tables of Seebeck coefficients and conductivities by 5% or less, with a coefficient's size taken as at least 86 μV/K and at most 500. Any that it changes by over 5%, or doesn't give, is null, as is an axis's coefficient wherever its conductivity is. So is any mass or power factor that rests on one, or itself changes by over 10%, or whose best doping isn't settled."]}, "run_times": {"this_property": ["r²SCAN+SOC single point with band energies, 18 runs (28 atoms, 24 k-points): from 21 s (bands at 4 k-points) to 4.6 min (bands at 58 k-points) on 16 vCPUs, summing to 26 min.", "Gaussian-process model of a hybrid's correction to the bands, 3 runs: 1 to 2 s each on 4 vCPUs (AMD EPYC), summing to 5 s.", "HSE06+SOC single point with band energies, 5 runs (28 atoms, 18 k-points, bands at 6 k-points, light settings): 2.2 to 2.6 min each on 32 vCPUs (AMD EPYC), summing to 12 min.", "BoltzTraP2, band interpolation and Boltzmann transport, 3 runs (28 atoms, 18 bands): from 18 s (412 irreducible k-points) to 20 s (756 irreducible k-points) on 4 vCPUs (AMD EPYC), summing to 58 s.", "BoltzTraP2, band interpolation and search for valleys (28 atoms, 18 bands, 182 irreducible k-points): 3 s on 4 vCPUs (AMD EPYC).", "Together these used 14 vCPU-hours."]}}